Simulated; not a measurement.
{"formula": "Ni2AlGe3", "space_group": "C222_1", "property": "relaxed structure and formation energy", "method": {"name": "r²SCAN", "program": "dft", "known_error": "On alloys and other crystals with few anions or none in our tests, it missed measured formation enthalpies by 0.05 eV per atom and volumes by 1.5% on average. Its competing phases and elements may have used any of our builds. Put on one zero, their energies agreed within 0.13 meV per atom in nine of ten, but about one magnetic run in fifty ended in another state."}, "notes": ["A learned potential took the relaxation's first steps, and DFT finished it. No distortion of lower symmetry was looked for, except any that an order of spins or orbitals brings, so the crystal may be unstable against one.", "The hull is built from a list of measured and predicted phases of these elements, in the same method. Most of those were relaxed by a learned potential and then loosely by DFT, which in a few left the potential's cell as it was.", "In our tests the cohesive energies of 22 transition metals missed by 0.4 eV per atom on average, and a compound carries its elements' errors in proportion.", "The states at the Fermi level are averaged over about 0.1 eV.", "A label such as Ni1 counts that element's sites, in the structure's order.", "The formation energy is relative to ferromagnetic fcc Ni, fcc Al and diamond Ge.", "Our list of phases has no other structure of this formula, so none was compared."], "values": {"formation_energy_eV_per_atom": -0.26, "energy_above_hull_meV_per_atom": 53, "cohesive_energy_eV_per_atom": 4.35, "band_gap_eV": 0.0, "states_at_fermi_level_per_eV_per_atom": 0.22, "unenhanced_sommerfeld_coefficient_mJ_per_K2_per_mol_of_atoms": 0.53, "density_g_per_cm3": 7.0, "volume_Å3_per_atom": 14.31, "magnetic_order": "none", "dimensions_of_bonding": 3, "is_polar": false, "nearest_neighbours_Å": {"Ni–Ge": 2.44, "Ni–Al": 2.45}, "neighbours": {"Ni1": "6 Ge (2 at 2.44, 2 at 2.46 and 2 at 2.50 Å), 2 Al at 2.46 Å and 1 Ni at 2.51 Å", "Ni2": "6 Ge (2 at 2.45, 2 at 2.47 and 2 at 2.50 Å), 2 Al at 2.45 Å and 1 Ni at 2.51 Å", "Al": "4 Ni (2 at 2.45 and 2 at 2.46 Å) and 6 Ge at 2.74 to 2.84 Å", "Ge1": "4 Ni (2 at 2.44 and 2 at 2.47 Å), 4 Al (1 at 2.82, 2 at 2.83 and 1 at 2.84 Å) and 2 Ge at 2.83 Å", "Ge2": "4 Ni (1 at 2.45, 1 at 2.46 and 2 at 2.50 Å), 2 Ge at 2.49 and 2.83 Å and 1 Al at 2.74 Å"}, "shortest_distances_of_other_pairs_Å": {"Al–Al": 3.98}, "lowest_mixture_of_other_formulas": [{"formula": "NiAl", "space_group": "Pm-3m", "share_of_atoms": 0.333, "formation_energy_eV_per_atom": -0.676, "structure_is_from": "the Materials Project"}, {"formula": "NiGe", "space_group": "Pnma", "share_of_atoms": 0.333, "formation_energy_eV_per_atom": -0.263, "structure_is_from": "the Materials Project"}, {"formula": "Ge", "share_of_atoms": 0.333}], "energy_above_that_mixture_meV_per_atom": 53}, "structure": {"cell": {"a": 5.661, "b": 10.724, "c": 5.659}, "sites": [["Ni", "4b", 0, 0.1328, 0.25], ["Ni", "4b", 0, 0.3665, 0.25], ["Al", "4a", 0.2522, 0, 0], ["Ge", "4a", 0.7537, 0, 0], ["Ge", "8c", 0.1554, 0.2545, 0.5937]], "relaxed_in": "r²SCAN", "before_relaxation": {"source": "a calculated one, made by putting other elements into a structure from the Materials Project or the Crystallography Open Database and relaxing it with the learned potential PET-OMat", "space_group": "C222_1", "cell": {"a": 5.732, "b": 10.842, "c": 5.73}, "sites": [["Ni", "4b", 0, 0.1336, 0.25], ["Ni", "4b", 0, 0.3652, 0.25], ["Al", "4a", 0.2521, 0, 0], ["Ge", "4a", 0.7525, 0, 0], ["Ge", "8c", 0.1559, 0.2529, 0.5938]]}}, "notes_on_the_results": {"notes": ["No lower state came from starting with parallel spins."]}, "run_times": {"relaxation_and_ground_state": ["The learned potential PET-OMat, first guess at the structure, which DFT may not use (12 atoms): 9 s on 4 vCPUs (Intel Xeon).", "r²SCAN single point, 4 runs (12 atoms): from 17 s (200 k-points, light settings) to 56 s (200 k-points, spin-polarised, light settings) on 4 vCPUs, summing to 2.1 min.", "r²SCAN single point (12 atoms, 200 k-points, spin-polarised, light settings): 11 s on 16 vCPUs (AMD EPYC).", "r²SCAN relaxation (12 atoms, 240 k-points, 5 steps): 34 s on 4 vCPUs (Intel Xeon 6975P-C).", "r²SCAN relaxation (12 atoms, 560 k-points, 3 steps): 3 s on one H100 GPU.", "r²SCAN single point with band energies (12 atoms, 256 k-points, bands at 207 k-points): 32 s on 4 vCPUs (AMD EPYC 9R45).", "Together these used 16 vCPU-minutes and 3 s of an H100."]}}